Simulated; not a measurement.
{"material": "Eu on InP(001)", "family": "semiconductors under one contact", "design": {"semiconductor": "InP", "face": "(001)", "contact": "Eu"}, "name": "Eu on InP(001)", "semiconductor": "InP", "semiconductor_face": "(001)", "contact": "Eu", "contact_structure": "bcc", "contact_space_group": "Im-3m", "spin": "collinear, started from parallel moments", "terminating_element": null, "segregated_element": null, "method": "Periodic cells of alternating semiconductor and contact, each with two interfaces and its own orientation of the contact, which takes the strain. The learned potential PET-MAD chose each cell's endings and arrangement. Our DFT code then relaxed all but the semiconductor's middle in r²SCAN (PAW, 480 eV). A barrier joins r²SCAN's Fermi level to the bulk's HSE06 band edges through the electrostatic potential in that middle, with spin–orbit coupling in the valence edge. It and the interface energy are means of the cell's two interfaces. The interface energy is against the bulk semiconductor and the strained contact, whose strain energy is r²SCAN's, at the chemical potentials given, which are in the middle of any range that is left free, and against the pure element for any added atoms. What any stress in that crystal adds to their difference is taken out. The comparison with measurements doesn't test that strain energy. The interface energy with no reservoir has each cell at the potentials that favour it least, of those that the two crystals allow. A relaxation has settled once its forces are under 0.12 eV/Å and the next step promises under 0.03 eV, or once they are under 0.35 eV/Å and two steps have gained under 0.03 eV.", "check_against_measurements": {"summary": "The calculated electron barriers were compared with 84 published values, for cleanly laid metals and a few silicides on 16 semiconductors, and their difference between two semiconductors under one contact was 0.42 eV off (root mean square), or 0.38 eV without two partly finished cases. Diamond, SiC, GaN and ZnO were then set aside, as their barriers had been 0.6 to 1.2 eV off in separate checks of changing the contact, and on the other eleven it was 0.30 eV off, against 0.58 eV for predicting none, with barriers that were 0.16 eV too low on average, and nearly 0.4 eV on ZnS, ZnTe and CdTe. The difference between two contacts on one III–V crystal was worse than predicting none, and so was that between two nitrides or other such compounds on Si or Ge. On Ge, counting a later comparison, six of the seven contacts that were calculated under 0.35 eV measure 0.49 to 0.60. The ordered alloys, InAs, GaSb, AlSb, AlP, BP, BAs, BeTe, CdSe, the polar faces of CdS, compound contacts on any of these but Si and Ge, hole barriers, interface energies and the effect of changing the face are unchecked.", "properties": {"electron barrier": {"bar": "missed, with an error in a change of 0.42 eV, against a bar of 0.40 and 1.50 for predicting no change, once two partly finished cases are counted", "least_change_taken_as_resolved": "0.45 eV"}}, "failed": {"a barrier's change between two contacts on one III–V crystal": "an error in a change of 0.22 eV, against a bar of 0.40 and 0.17 for predicting no change", "a barrier's change between two nitrides or other such compounds on Si or Ge": "an error in a change of 0.36 eV, against a bar of 0.40 and 0.26 for predicting no change"}}, "notes": ["every interface is clean and at 0 K; the search lets the outer 3 to 4 Å of each crystal mix, which for a reactive metal can take up most or all of the contact, as that may be only 11 Å thick", "the search is short and can miss the lowest arrangement, and the barriers have no image lowering or band bending", "the k-mesh is shifted to leave out the zone's centre, so states at a band's very edge aren't sampled; a negative barrier means that the Fermi level lies in the band, and its size is rough", "VASP supplied the band edges' small steps from the k-mesh to the true extrema, and the spin–orbit shift", "the learned potential was given Sr in place of Eu"], "caution": "Some of these results are doubtful; see the notes after them.", "electron_barrier_eV": -0.05, "hole_barrier_eV": 1.39, "hse06_band_gap_eV": 1.34, "interface_energy_J_per_m2": -3.24, "interface_energy_with_no_reservoir_J_per_m2": -2.99, "values_are": "means over the cells", "cells_without_a_result": 0, "barrier_standard_error_eV": 0.11, "barrier_standard_error_is": "from the difference between a cell's two interfaces", "chemical_potentials_against_the_elements_eV": {"In": -0.38, "P": -0.38, "Eu": 0.0}, "cells": [{"contact_face": "(100)", "contact_strains_percent": [-6.1, -6.1], "area_angstrom2": 87.1, "formula": "Eu25In40P48", "electron_barrier_eV": -0.02, "hole_barrier_eV": 1.36, "interface_energy_J_per_m2": -3.45, "k_mesh": [4, 4, 1], "largest_force_eV_per_angstrom": 0.077, "relaxation_settled": true, "thickest_mixed_layer_angstrom": 7.8, "contact_atoms": 25, "contact_atoms_over_3.6_angstrom_from_the_semiconductors": 0, "structure_from_the_learned_potential": {"lattice_angstrom": [[4.174, 8.349, 0.0], [-8.349, 4.174, 0.0], [5.338, -0.198, 36.427]], "species": ["P", "P", "P", "P", "P", "Eu", "Eu", "Eu", "Eu", "Eu", "P", "P", "Eu", "In", "In", "In", "In", "In", "Eu", "Eu", "P", "P", "P", "P", "P", "In", "In", "In", "In", "In", "P", "P", "P", "P", "P", "In", "In", "In", "In", "In", "P", "P", "P", "P", "P", "In", "In", "In", "In", "In", "P", "P", "P", "P", "P", "In", "In", "In", "In", "In", "P", "P", "P", "P", "P", "In", "In", "In", "In", "In", "P", "P", "P", "P", "P", "In", "In", "In", "In", "In", "P", "P", "P", "P", "P", "Eu", "In", "In", "In", "Eu", "In", "Eu", "P", "P", "In", "P", "Eu", "Eu", "Eu", "Eu", "P", "P", "Eu", "Eu", "Eu", "Eu", "Eu", "P", "Eu", "Eu", "Eu", "Eu", "Eu"], "cartesian_positions_angstrom": [[-3.015, 7.584, -18.124], [-0.68, 3.935, -16.269], [-6.405, 12.002, -16.042], [-5.517, 3.423, -14.885], [-4.021, 8.124, -16.072], [-8.027, 5.18, -14.767], [-6.459, 9.198, -14.387], [-1.626, 4.096, -13.203], [-2.938, 0.227, -13.037], [-2.679, 9.373, -13.41], [-1.064, 6.887, -12.783], [-7.262, 7.015, -12.59], [-5.546, 4.592, -11.95], [3.7, 6.981, -11.549], [-5.362, 8.217, -11.21], [-3.002, 6.547, -10.657], [-3.166, 2.315, -10.576], [-2.054, 10.336, -10.17], [0.315, 6.204, -10.114], [0.103, 2.109, -9.91], [2.09, 8.44, -9.214], [-2.098, 4.34, -9.113], [-2.095, 8.206, -8.826], [-6.253, 4.244, -8.918], [2.035, 4.172, -8.782], [0.105, 8.427, -7.42], [-4.179, 4.257, -7.441], [-4.227, 8.315, -7.343], [-0.013, -0.128, -7.441], [-0.083, 4.19, -7.253], [-4.145, 2.143, -5.964], [-4.154, 6.261, -5.874], [-4.183, 10.415, -5.889], [-0.033, 2.006, -5.942], [0.007, 6.332, -5.921], [2.087, 6.262, -4.428], [-2.087, 2.087, -4.428], [-2.087, 6.262, -4.428], [-2.087, 10.436, -4.428], [-6.262, 6.262, -4.428], [2.087, 8.349, -2.952], [-2.087, 4.174, -2.952], [-2.087, 8.349, -2.952], [-6.262, 4.174, -2.952], [2.087, 4.174, -2.952], [-4.174, 8.349, -1.476], [0.0, 0.0, -1.476], [0.0, 4.174, -1.476], [0.0, 8.349, -1.476], [-4.174, 4.174, -1.476], [-4.174, 10.436, 0.0], [0.0, 2.087, 0.0], [0.0, 6.262, 0.0], [-4.174, 2.087, 0.0], [-4.174, 6.262, 0.0], [-2.087, 6.262, 1.476], [-2.087, 10.436, 1.476], [-6.262, 6.262, 1.476], [2.087, 6.262, 1.476], [-2.087, 2.087, 1.476], [-2.087, 8.349, 2.952], [-6.262, 4.174, 2.952], [2.087, 4.174, 2.952], [2.087, 8.349, 2.952], [-2.087, 4.174, 2.952], [0.0, 4.174, 4.428], [0.0, 8.349, 4.428], [-4.174, 4.174, 4.428], [-4.174, 8.349, 4.428], [0.0, 0.0, 4.428], [0.019, 6.254, 5.964], [-4.135, 2.074, 5.914], [-4.158, 6.263, 5.94], [-4.192, 10.425, 5.875], [-0.087, 2.113, 5.892], [-6.356, 6.354, 7.274], [2.14, 6.272, 7.433], [-2.094, 2.167, 7.478], [-2.06, 6.192, 7.439], [-2.099, 10.379, 7.27], [-6.281, 4.183, 8.636], [2.135, 8.409, 8.962], [-6.143, 8.365, 8.976], [-2.093, 8.347, 8.988], [-2.154, 4.135, 9.18], [-4.47, 5.986, 10.083], [0.068, 7.631, 10.265], [-4.013, 12.042, 10.238], [0.111, 4.85, 10.3], [-5.162, 2.445, 10.712], [-4.026, 9.089, 10.761], [-1.613, 2.29, 11.791], [0.262, 8.757, 12.652], [-4.557, 4.653, 12.806], [-7.379, 4.406, 12.965], [0.147, 4.511, 12.908], [-2.023, 6.713, 13.042], [2.397, 6.587, 12.598], [-5.907, 7.079, 14.024], [-1.192, 10.629, 14.499], [-2.158, 7.118, 16.174], [-7.029, 7.062, 17.236], [-1.114, 4.062, 15.57], [-4.105, 5.151, 17.629], [3.778, 4.727, 17.191], [0.723, 7.769, 15.625], [-4.05, 12.828, 16.285], [-3.333, 2.37, 16.646], [-6.211, 6.264, 20.057], [0.552, 5.236, 19.322], [-1.067, 9.096, 18.518], [4.233, 6.719, 20.536], [-1.715, 2.044, 19.098]]}, "structure_relaxed_in_r2scan": {"lattice_angstrom": [[4.174, 8.349, 0.0], [-8.349, 4.174, 0.0], [5.627, -0.0, 35.444]], "species": ["P", "P", "P", "P", "P", "Eu", "Eu", "Eu", "Eu", "Eu", "P", "P", "Eu", "In", "In", "In", "In", "In", "Eu", "Eu", "P", "P", "P", "P", "P", "In", "In", "In", "In", "In", "P", "P", "P", "P", "P", "In", "In", "In", "In", "In", "P", "P", "P", "P", "P", "In", "In", "In", "In", "In", "P", "P", "P", "P", "P", "In", "In", "In", "In", "In", "P", "P", "P", "P", "P", "In", "In", "In", "In", "In", "P", "P", "P", "P", "P", "In", "In", "In", "In", "In", "P", "P", "P", "P", "P", "Eu", "In", "In", "In", "Eu", "In", "Eu", "P", "P", "In", "P", "Eu", "Eu", "Eu", "Eu", "P", "P", "Eu", "Eu", "Eu", "Eu", "Eu", "P", "Eu", "Eu", "Eu", "Eu", "Eu"], "cartesian_positions_angstrom": [[-3.353, 7.6, -17.557], [-0.93, 4.129, -15.93], [-6.252, 11.915, -15.864], [-5.669, 3.054, -14.616], [-4.186, 7.97, -15.452], [-8.047, 5.494, -14.986], [-6.582, 9.381, -14.003], [-1.607, 4.059, -13.023], [-2.676, 0.317, -12.932], [-2.575, 9.052, -13.116], [-0.708, 6.796, -12.704], [-7.334, 6.901, -12.498], [-5.63, 4.467, -12.011], [3.767, 6.879, -11.444], [-5.352, 8.076, -11.192], [-2.947, 6.309, -10.743], [-3.134, 2.36, -10.544], [-1.945, 10.324, -10.088], [0.329, 6.286, -9.976], [0.113, 2.13, -9.842], [2.093, 8.47, -9.173], [-2.042, 4.289, -9.021], [-2.079, 8.105, -8.863], [-6.27, 4.285, -8.909], [2.024, 4.218, -8.798], [0.087, 8.454, -7.416], [-4.175, 4.276, -7.461], [-4.2, 8.292, -7.408], [-0.026, -0.126, -7.44], [-0.076, 4.18, -7.216], [-4.164, 2.165, -5.942], [-4.171, 6.265, -5.867], [-4.18, 10.385, -5.913], [-0.021, 2.005, -5.91], [0.014, 6.336, -5.897], [2.087, 6.262, -4.428], [-2.087, 2.087, -4.428], [-2.087, 6.262, -4.428], [-2.087, 10.436, -4.428], [-6.262, 6.262, -4.428], [2.087, 8.349, -2.952], [-2.087, 4.174, -2.952], [-2.087, 8.349, -2.952], [-6.262, 4.174, -2.952], [2.087, 4.174, -2.952], [-4.174, 8.349, -1.476], [0.0, 0.0, -1.476], [0.0, 4.174, -1.476], [0.0, 8.349, -1.476], [-4.174, 4.174, -1.476], [-4.174, 10.436, 0.0], [0.0, 2.087, 0.0], [0.0, 6.262, 0.0], [-4.174, 2.087, 0.0], [-4.174, 6.262, 0.0], [-2.087, 6.262, 1.476], [-2.087, 10.436, 1.476], [-6.262, 6.262, 1.476], [2.087, 6.262, 1.476], [-2.087, 2.087, 1.476], [-2.087, 8.349, 2.952], [-6.262, 4.174, 2.952], [2.087, 4.174, 2.952], [2.087, 8.349, 2.952], [-2.087, 4.174, 2.952], [0.0, 4.174, 4.428], [0.0, 8.349, 4.428], [-4.174, 4.174, 4.428], [-4.174, 8.349, 4.428], [0.0, 0.0, 4.428], [-0.008, 6.246, 5.947], [-4.129, 2.085, 5.909], [-4.181, 6.262, 5.937], [-4.182, 10.417, 5.88], [-0.099, 2.107, 5.889], [-6.377, 6.301, 7.299], [2.126, 6.181, 7.41], [-2.104, 2.178, 7.506], [-2.082, 6.163, 7.458], [-2.08, 10.375, 7.304], [-6.273, 4.161, 8.704], [2.116, 8.332, 8.816], [-6.182, 8.296, 8.995], [-2.185, 8.357, 8.978], [-2.184, 4.142, 9.186], [-4.417, 5.888, 10.072], [0.037, 7.678, 10.129], [-4.132, 12.171, 10.24], [0.053, 4.821, 10.347], [-5.43, 2.437, 10.851], [-4.17, 9.061, 10.702], [-2.026, 2.716, 12.746], [0.179, 8.85, 12.498], [-4.581, 4.672, 12.816], [-7.504, 4.402, 13.013], [0.125, 4.724, 13.003], [-2.032, 6.825, 12.83], [2.311, 6.73, 12.471], [-5.928, 7.215, 13.676], [-1.285, 10.555, 14.508], [-2.065, 7.505, 15.628], [-6.507, 7.194, 16.698], [-0.524, 4.691, 15.853], [-4.048, 5.164, 16.497], [3.946, 5.016, 16.668], [0.913, 8.021, 15.258], [-4.196, 13.364, 16.084], [-2.632, 2.537, 15.788], [-5.954, 6.288, 19.433], [1.198, 5.177, 19.214], [-1.013, 8.626, 18.112], [4.644, 7.074, 19.722], [-2.14, 2.262, 18.766]]}}, {"contact_face": "(310)", "contact_strains_percent": [-1.1, -6.1], "area_angstrom2": 87.1, "formula": "Eu26In41P47", "electron_barrier_eV": -0.09, "hole_barrier_eV": 1.42, "interface_energy_J_per_m2": -3.15, "rough_electron_barriers_at_the_semiconductors_upper_and_lower_faces_from_the_field_in_its_middle_eV": [-0.25, 0.08], "k_mesh": [4, 4, 1], "largest_force_eV_per_angstrom": 0.071, "relaxation_settled": true, "thickest_mixed_layer_angstrom": 6.5, "contact_atoms": 26, "contact_atoms_over_3.6_angstrom_from_the_semiconductors": 0, "structure_from_the_learned_potential": {"lattice_angstrom": [[4.174, 8.349, 0.0], [-8.349, 4.174, 0.0], [-0.299, -5.094, 37.253]], "species": ["P", "P", "P", "Eu", "Eu", "Eu", "P", "In", "P", "Eu", "P", "Eu", "In", "In", "Eu", "Eu", "In", "Eu", "In", "In", "P", "P", "P", "P", "P", "In", "In", "In", "In", "In", "P", "P", "P", "P", "P", "In", "In", "In", "In", "In", "P", "P", "P", "P", "P", "In", "In", "In", "In", "In", "P", "P", "P", "P", "P", "In", "In", "In", "In", "In", "P", "P", "P", "P", "P", "In", "In", "In", "In", "In", "P", "P", "P", "P", "P", "In", "In", "In", "In", "In", "P", "P", "P", "P", "P", "In", "In", "In", "In", "In", "Eu", "Eu", "Eu", "P", "P", "P", "Eu", "Eu", "Eu", "Eu", "Eu", "Eu", "P", "P", "P", "Eu", "Eu", "Eu", "Eu", "Eu", "Eu", "Eu", "Eu", "Eu"], "cartesian_positions_angstrom": [[-4.115, 9.255, -16.44], [0.265, 2.936, -17.119], [-4.178, 2.323, -16.301], [-1.658, 8.44, -14.658], [-5.906, 7.027, -14.481], [-1.423, 1.678, -14.603], [1.056, 7.776, -13.695], [-0.131, 5.428, -13.881], [-7.24, 4.511, -13.763], [-4.692, 10.479, -13.308], [-2.849, 5.906, -13.194], [-4.603, 3.324, -13.184], [-1.429, 3.958, -11.714], [1.586, 4.153, -11.581], [-0.17, 7.334, -10.941], [0.217, 1.043, -10.909], [-2.263, 10.256, -10.523], [-4.131, 6.364, -10.276], [-3.236, 2.168, -10.214], [3.008, 6.202, -10.058], [-2.123, 4.282, -9.018], [2.074, 8.412, -8.932], [-6.157, 4.158, -9.033], [-6.243, 8.235, -8.856], [-2.135, 8.229, -8.874], [-0.058, 8.319, -7.351], [-4.189, 4.147, -7.388], [-4.146, 8.375, -7.295], [0.131, 0.042, -7.428], [-0.04, 4.172, -7.456], [-4.168, 2.074, -5.914], [-4.176, 6.236, -5.893], [-4.174, 10.496, -5.917], [-0.004, 2.106, -5.926], [0.0, 6.225, -5.912], [2.087, 6.262, -4.428], [-2.087, 2.087, -4.428], [-2.087, 6.262, -4.428], [-2.087, 10.436, -4.428], [-6.262, 6.262, -4.428], [2.087, 8.349, -2.952], [-2.087, 4.174, -2.952], [-2.087, 8.349, -2.952], [-6.262, 4.174, -2.952], [2.087, 4.174, -2.952], [-4.174, 8.349, -1.476], [0.0, 0.0, -1.476], [0.0, 4.174, -1.476], [0.0, 8.349, -1.476], [-4.174, 4.174, -1.476], [-4.174, 10.436, 0.0], [0.0, 2.087, 0.0], [0.0, 6.262, 0.0], [-4.174, 2.087, 0.0], [-4.174, 6.262, 0.0], [-2.087, 6.262, 1.476], [-2.087, 10.436, 1.476], [-6.262, 6.262, 1.476], [2.087, 6.262, 1.476], [-2.087, 2.087, 1.476], [-2.087, 8.349, 2.952], [-6.262, 4.174, 2.952], [2.087, 4.174, 2.952], [2.087, 8.349, 2.952], [-2.087, 4.174, 2.952], [0.0, 4.174, 4.428], [0.0, 8.349, 4.428], [-4.174, 4.174, 4.428], [-4.174, 8.349, 4.428], [0.0, 0.0, 4.428], [0.07, 6.262, 5.92], [-4.145, 2.092, 5.914], [-4.212, 6.261, 5.948], [-4.186, 10.433, 5.93], [-0.049, 2.084, 5.908], [-6.355, 6.315, 7.392], [2.125, 6.264, 7.468], [-2.093, 2.059, 7.427], [-2.048, 6.221, 7.296], [-2.07, 10.482, 7.319], [-1.935, 8.349, 8.803], [-6.38, 4.179, 8.887], [2.02, 4.18, 8.986], [-2.025, 4.18, 8.924], [2.112, 8.359, 9.034], [-4.064, 7.794, 10.068], [-4.199, 4.925, 10.05], [0.015, 7.458, 10.348], [-0.043, 4.581, 10.665], [0.016, 0.069, 10.65], [-1.878, 10.211, 11.149], [-2.354, 2.174, 11.312], [-6.262, 6.61, 12.031], [-4.551, 4.15, 12.513], [-4.066, 8.651, 12.576], [0.003, 8.552, 12.898], [-2.256, 6.208, 12.87], [2.005, 6.36, 12.774], [-7.342, 3.625, 13.937], [-3.525, 2.696, 14.798], [-3.786, 8.5, 15.548], [0.205, 3.735, 15.392], [-2.307, 5.488, 16.067], [2.166, 5.991, 15.838], [-1.893, 10.798, 16.311], [-5.161, 5.267, 17.087], [-0.192, 7.685, 16.056], [3.744, 7.904, 17.47], [-1.9, 3.861, 18.844], [1.84, 4.9, 18.743], [-1.419, 10.304, 19.1], [-7.219, 5.39, 20.719], [-3.09, 6.99, 20.664], [1.498, 8.033, 20.938]]}, "structure_relaxed_in_r2scan": {"lattice_angstrom": [[4.174, 8.349, 0.0], [-8.349, 4.174, 0.0], [-0.323, -5.117, 36.419]], "species": ["P", "P", "P", "Eu", "Eu", "Eu", "P", "In", "P", "Eu", "P", "Eu", "In", "In", "Eu", "Eu", "In", "Eu", "In", "In", "P", "P", "P", "P", "P", "In", "In", "In", "In", "In", "P", "P", "P", "P", "P", "In", "In", "In", "In", "In", "P", "P", "P", "P", "P", "In", "In", "In", "In", "In", "P", "P", "P", "P", "P", "In", "In", "In", "In", "In", "P", "P", "P", "P", "P", "In", "In", "In", "In", "In", "P", "P", "P", "P", "P", "In", "In", "In", "In", "In", "P", "P", "P", "P", "P", "In", "In", "In", "In", "In", "Eu", "Eu", "Eu", "P", "P", "P", "Eu", "Eu", "Eu", "Eu", "Eu", "Eu", "P", "P", "P", "Eu", "Eu", "Eu", "Eu", "Eu", "Eu", "Eu", "Eu", "Eu"], "cartesian_positions_angstrom": [[-4.025, 9.394, -16.287], [0.258, 3.102, -16.718], [-4.104, 2.33, -16.023], [-1.586, 8.378, -14.516], [-5.819, 6.904, -14.299], [-1.403, 1.643, -14.451], [1.132, 7.8, -13.568], [0.188, 5.358, -13.71], [-7.269, 4.486, -13.609], [-4.636, 10.423, -13.29], [-2.997, 5.961, -13.006], [-4.646, 3.319, -13.084], [-1.498, 4.005, -11.747], [1.548, 4.024, -11.486], [-0.192, 7.431, -10.933], [0.182, 0.959, -10.884], [-2.308, 10.247, -10.572], [-4.146, 6.355, -10.196], [-3.216, 2.166, -10.218], [2.953, 6.186, -10.102], [-2.14, 4.293, -9.005], [2.051, 8.398, -8.952], [-6.165, 4.17, -9.066], [-6.212, 8.228, -8.806], [-2.154, 8.216, -8.895], [-0.068, 8.328, -7.382], [-4.201, 4.143, -7.401], [-4.125, 8.38, -7.284], [0.108, 0.037, -7.461], [-0.047, 4.181, -7.468], [-4.176, 2.075, -5.909], [-4.176, 6.233, -5.883], [-4.169, 10.504, -5.906], [-0.006, 2.102, -5.931], [-0.002, 6.238, -5.91], [2.087, 6.262, -4.428], [-2.087, 2.087, -4.428], [-2.087, 6.262, -4.428], [-2.087, 10.436, -4.428], [-6.262, 6.262, -4.428], [2.087, 8.349, -2.952], [-2.087, 4.174, -2.952], [-2.087, 8.349, -2.952], [-6.262, 4.174, -2.952], [2.087, 4.174, -2.952], [-4.174, 8.349, -1.476], [0.0, 0.0, -1.476], [0.0, 4.174, -1.476], [0.0, 8.349, -1.476], [-4.174, 4.174, -1.476], [-4.174, 10.436, 0.0], [0.0, 2.087, 0.0], [0.0, 6.262, 0.0], [-4.174, 2.087, 0.0], [-4.174, 6.262, 0.0], [-2.087, 6.262, 1.476], [-2.087, 10.436, 1.476], [-6.262, 6.262, 1.476], [2.087, 6.262, 1.476], [-2.087, 2.087, 1.476], [-2.087, 8.349, 2.952], [-6.262, 4.174, 2.952], [2.087, 4.174, 2.952], [2.087, 8.349, 2.952], [-2.087, 4.174, 2.952], [0.0, 4.174, 4.428], [0.0, 8.349, 4.428], [-4.174, 4.174, 4.428], [-4.174, 8.349, 4.428], [0.0, 0.0, 4.428], [0.064, 6.262, 5.928], [-4.153, 2.09, 5.91], [-4.205, 6.261, 5.95], [-4.18, 10.435, 5.924], [-0.062, 2.083, 5.906], [-6.365, 6.277, 7.408], [2.138, 6.276, 7.491], [-2.111, 2.034, 7.453], [-2.047, 6.228, 7.352], [-2.068, 10.479, 7.353], [-1.957, 8.369, 8.867], [-6.389, 4.163, 8.901], [2.014, 4.166, 8.96], [-2.017, 4.154, 8.948], [2.108, 8.35, 9.061], [-4.095, 7.758, 10.08], [-4.216, 4.868, 10.058], [-0.002, 7.437, 10.363], [-0.001, 4.492, 10.655], [0.036, 0.063, 10.692], [-1.935, 10.14, 11.346], [-2.365, 2.124, 11.308], [-6.219, 6.541, 12.094], [-4.582, 4.079, 12.504], [-4.077, 8.52, 12.591], [0.039, 8.473, 12.858], [-2.267, 6.114, 12.86], [2.119, 6.338, 12.674], [-7.448, 3.873, 13.903], [-3.504, 2.622, 14.694], [-3.755, 8.573, 15.477], [0.238, 3.799, 15.076], [-2.258, 5.44, 15.82], [2.189, 6.027, 15.638], [-1.909, 10.873, 16.026], [-5.107, 5.291, 16.91], [-0.211, 7.628, 15.874], [3.781, 7.937, 17.213], [-1.822, 3.884, 18.386], [1.934, 4.867, 18.372], [-1.443, 10.361, 18.75], [-7.138, 5.471, 20.098], [-2.983, 7.015, 20.031], [1.408, 8.071, 20.517]]}}, {"contact_face": "(211)", "contact_strains_percent": [2.2, -6.1], "area_angstrom2": 69.7, "formula": "Eu21In32P38", "electron_barrier_eV": -0.04, "hole_barrier_eV": 1.38, "interface_energy_J_per_m2": -3.11, "rough_electron_barriers_at_the_semiconductors_upper_and_lower_faces_from_the_field_in_its_middle_eV": [0.25, -0.34], "k_mesh": [4, 2, 1], "largest_force_eV_per_angstrom": 0.101, "relaxation_settled": true, "thickest_mixed_layer_angstrom": 6.3, "contact_atoms": 21, "contact_atoms_over_3.6_angstrom_from_the_semiconductors": 0, "structure_from_the_learned_potential": {"lattice_angstrom": [[4.174, 4.174, 0.0], [-8.349, 8.349, 0.0], [-5.894, 1.515, 37.437]], "species": ["P", "P", "P", "Eu", "P", "Eu", "Eu", "P", "P", "Eu", "Eu", "In", "In", "In", "In", "Eu", "P", "P", "P", "P", "In", "In", "In", "In", "P", "P", "P", "P", "In", "In", "In", "In", "P", "P", "P", "P", "In", "In", "In", "In", "P", "P", "P", "P", "In", "In", "In", "In", "P", "P", "P", "P", "In", "In", "In", "In", "P", "P", "P", "P", "In", "In", "In", "In", "P", "P", "P", "P", "Eu", "In", "Eu", "In", "In", "P", "P", "Eu", "Eu", "P", "Eu", "Eu", "P", "In", "Eu", "Eu", "Eu", "Eu", "Eu", "Eu", "Eu", "Eu", "Eu"], "cartesian_positions_angstrom": [[3.199, 4.247, -16.522], [-0.702, 7.659, -16.43], [-5.018, 8.123, -15.643], [-2.054, 2.775, -15.458], [-0.82, 5.66, -15.303], [3.607, 4.065, -13.298], [-4.829, 8.169, -12.788], [-2.307, 2.286, -12.662], [-2.719, 10.242, -12.475], [-0.681, 8.06, -13.207], [-0.293, 4.479, -12.261], [-7.099, 10.233, -10.826], [-2.365, 6.389, -10.635], [-5.21, 6.086, -10.266], [-1.532, 2.031, -10.205], [-4.128, 10.45, -9.798], [-2.106, 8.322, -8.858], [-2.087, 4.244, -8.993], [2.005, 4.033, -9.004], [-6.23, 8.329, -8.982], [4.135, 4.287, -7.369], [-0.044, 4.229, -7.462], [0.043, 8.269, -7.439], [-4.193, 8.279, -7.275], [-0.004, 2.16, -5.925], [0.013, 6.243, -5.909], [-4.178, 6.179, -5.91], [-4.176, 10.467, -5.939], [-2.087, 10.436, -4.428], [-6.262, 10.436, -4.428], [2.087, 6.262, -4.428], [-2.087, 6.262, -4.428], [-6.262, 8.349, -2.952], [2.087, 4.174, -2.952], [-2.087, 4.174, -2.952], [-2.087, 8.349, -2.952], [0.0, 8.349, -1.476], [-4.174, 8.349, -1.476], [4.174, 4.174, -1.476], [0.0, 4.174, -1.476], [-4.174, 6.262, 0.0], [-4.174, 10.436, 0.0], [0.0, 2.087, 0.0], [0.0, 6.262, 0.0], [2.087, 6.262, 1.476], [-2.087, 6.262, 1.476], [-2.087, 10.436, 1.476], [2.087, 2.087, 1.476], [-2.087, 4.174, 2.952], [-2.087, 8.349, 2.952], [-6.262, 8.349, 2.952], [2.087, 4.174, 2.952], [4.174, 4.174, 4.428], [0.0, 4.174, 4.428], [0.0, 8.349, 4.428], [-4.174, 8.349, 4.428], [0.005, 2.089, 5.913], [0.024, 6.251, 5.906], [-4.178, 6.271, 5.901], [-4.219, 10.429, 5.903], [-2.12, 10.48, 7.354], [2.062, 2.029, 7.449], [2.12, 6.265, 7.394], [-2.094, 6.264, 7.348], [-6.362, 8.297, 8.963], [2.01, 4.132, 8.974], [-1.885, 8.413, 8.827], [-2.06, 4.167, 9.048], [-0.069, 6.393, 10.134], [-4.224, 5.613, 10.266], [-4.055, 9.128, 10.575], [0.035, 3.082, 10.41], [-0.1, 0.143, 10.62], [-0.018, 4.586, 12.597], [-4.604, 4.25, 12.604], [-2.006, 2.416, 13.178], [-6.431, 7.075, 13.224], [-4.111, 8.882, 13.999], [-2.522, 6.282, 13.116], [1.968, 2.661, 13.613], [-0.255, 0.677, 15.082], [-4.5, 7.344, 16.268], [-7.981, 6.45, 16.45], [-2.476, 1.146, 16.957], [-5.291, 4.169, 15.516], [1.129, 1.36, 17.804], [-0.45, 3.343, 21.543], [-2.212, 5.277, 17.932], [-0.877, -0.707, 20.579], [-4.304, 3.175, 20.621], [-5.348, 6.789, 19.436]]}, "structure_relaxed_in_r2scan": {"lattice_angstrom": [[4.174, 4.174, 0.0], [-8.349, 8.349, 0.0], [-5.624, 1.465, 36.396]], "species": ["P", "P", "P", "Eu", "P", "Eu", "Eu", "P", "P", "Eu", "Eu", "In", "In", "In", "In", "Eu", "P", "P", "P", "P", "In", "In", "In", "In", "P", "P", "P", "P", "In", "In", "In", "In", "P", "P", "P", "P", "In", "In", "In", "In", "P", "P", "P", "P", "In", "In", "In", "In", "P", "P", "P", "P", "In", "In", "In", "In", "P", "P", "P", "P", "In", "In", "In", "In", "P", "P", "P", "P", "Eu", "In", "Eu", "In", "In", "P", "P", "Eu", "Eu", "P", "Eu", "Eu", "P", "In", "Eu", "Eu", "Eu", "Eu", "Eu", "Eu", "Eu", "Eu", "Eu"], "cartesian_positions_angstrom": [[3.162, 4.234, -16.029], [-0.822, 7.666, -16.076], [-5.058, 8.221, -15.99], [-2.195, 2.714, -15.223], [-0.894, 5.599, -14.992], [3.431, 4.129, -13.03], [-5.04, 8.314, -13.022], [-2.521, 2.324, -12.466], [-2.834, 10.304, -12.593], [-0.826, 8.052, -13.062], [-0.359, 4.399, -12.369], [-7.04, 10.229, -10.826], [-2.313, 6.331, -10.605], [-5.196, 6.183, -10.358], [-1.513, 2.059, -10.14], [-4.092, 10.425, -9.826], [-2.082, 8.359, -8.919], [-2.051, 4.256, -8.914], [2.096, 4.012, -8.985], [-6.223, 8.326, -9.009], [4.179, 4.246, -7.358], [0.032, 4.229, -7.446], [0.031, 8.278, -7.444], [-4.172, 8.277, -7.313], [0.004, 2.142, -5.923], [0.013, 6.255, -5.899], [-4.173, 6.189, -5.914], [-4.174, 10.442, -5.926], [-2.087, 10.436, -4.428], [-6.262, 10.436, -4.428], [2.087, 6.262, -4.428], [-2.087, 6.262, -4.428], [-6.262, 8.349, -2.952], [2.087, 4.174, -2.952], [-2.087, 4.174, -2.952], [-2.087, 8.349, -2.952], [0.0, 8.349, -1.476], [-4.174, 8.349, -1.476], [4.174, 4.174, -1.476], [0.0, 4.174, -1.476], [-4.174, 6.262, 0.0], [-4.174, 10.436, 0.0], [0.0, 2.087, 0.0], [0.0, 6.262, 0.0], [2.087, 6.262, 1.476], [-2.087, 6.262, 1.476], [-2.087, 10.436, 1.476], [2.087, 2.087, 1.476], [-2.087, 4.174, 2.952], [-2.087, 8.349, 2.952], [-6.262, 8.349, 2.952], [2.087, 4.174, 2.952], [4.174, 4.174, 4.428], [0.0, 4.174, 4.428], [0.0, 8.349, 4.428], [-4.174, 8.349, 4.428], [-0.02, 2.089, 5.919], [-0.002, 6.259, 5.904], [-4.187, 6.271, 5.92], [-4.218, 10.431, 5.916], [-2.122, 10.459, 7.404], [2.042, 2.054, 7.464], [2.082, 6.263, 7.416], [-2.095, 6.268, 7.386], [-6.431, 8.311, 8.964], [1.942, 4.148, 9.004], [-1.917, 8.388, 8.923], [-2.097, 4.187, 9.061], [-0.027, 6.393, 10.184], [-4.24, 5.579, 10.358], [-4.177, 9.092, 10.526], [-0.051, 3.087, 10.483], [-0.152, 0.11, 10.667], [-0.055, 4.613, 12.636], [-4.467, 4.208, 12.732], [-2.062, 2.448, 13.383], [-6.364, 6.89, 13.055], [-4.182, 8.922, 13.65], [-2.479, 6.365, 13.065], [1.984, 2.694, 13.548], [-0.443, 0.557, 15.061], [-4.459, 7.375, 15.894], [-7.94, 6.402, 16.224], [-2.386, 1.123, 17.301], [-5.15, 4.169, 15.525], [1.266, 1.314, 17.378], [-0.26, 3.41, 20.628], [-2.055, 5.243, 17.506], [-0.607, -0.872, 19.95], [-4.313, 3.386, 20.362], [-5.188, 6.655, 18.866]]}}], "notes_on_the_results": {"notes": ["in cells 1, 2 and 3 the two interfaces together are rich in the semiconductor's anions, as the search could choose among a face's endings and add atoms; a real contact with fewer to draw on could have another barrier", "in cells 1, 2 and 3 none of the contact's atoms is clear of the semiconductor's, so the Fermi level is the reacted layer's, which needn't be a metal", "a thin film of so reactive a metal may not keep the strain whose energy is taken out of the interface energy, and that strain energy is worth about 0.02 J/m², or under 1% of the interface energy", "at electron barriers under 0.09 eV the Fermi level is inside r²SCAN's own conduction band, whose electrons may hold the barrier up", "in all of its cells the two crystals have mixed, so the interface isn't abrupt: the barrier there is that of the mixed layer found, and not of the contact's own crystal and face, and the interface energy includes the heat of that reaction, as far as this thin cell and short search let it go", "the search could add or remove atoms at the chemical potentials given, as if from a reservoir, and the interface energy includes what that gained; had the two crystals been their only source, with pure elements left over, the same cells would give −2.99 J/m², or less if those elements reacted in turn", "in cells 1 and 3 the thin contact has sheared, changed its structure or lost its order, as most atoms in its middle have left its crystal's sites, and the interface energy includes what that gained", "the learned potential has this contact's own cell up to 8% from r²SCAN's, so its choice of cells is less sure", "the learned potential has no spin; in r²SCAN the moments were started parallel, and some may have turned over; no other start was tried, though another order may lie lower, and the real crystal may be antiferromagnetic or nonmagnetic"]}, "run_times": ["structure search with the learned potential PET-MAD, 8 runs (91 to 144 atoms): 446 to 727 s each on 16 vCPUs (AMD EPYC, Intel Xeon).", "r²SCAN relaxation in our DFT code, 3 runs (91 to 114 atoms): 445 to 2,027 s each on 16 vCPUs (AMD EPYC, Intel Xeon).", "r²SCAN single point in our DFT code (113 atoms): 1,976 s on 60 vCPUs (AMD EPYC).", "r²SCAN single point in our DFT code (114 atoms): 919 s on 60 vCPUs (Intel Xeon).", "r²SCAN single point in our DFT code (91 atoms): 367 s on 16 vCPUs (AMD EPYC).", "r²SCAN relaxation of the bulk contact, strained and unstrained, in our DFT code, 3 runs (1 atoms): 36 to 91 s each on 4 vCPUs (AMD EPYC)."]}